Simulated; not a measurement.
{"molecule": "Al(SiCl3)Cl2", "what": "The cross section and rate for the ionisation of dichloro(trichlorosilyl)aluminium by electrons, with its polarisability, in the gas", "formula": "AlCl5Si", "ligands": {"SiCl3": "trichlorosilyl"}, "about": "Each species is calculated as one molecule in vacuum, in its lowest form found. Molecules are chosen to fill series, and some have never been made.", "series": ["The ions of M(SiCl3)Cl2, in the gas", "The ions of AlCl2X, in the gas"], "method": {"structure": "The lowest form found of the neutral, a singlet, from starts that the learned potential OrbMol-v2 proposed. It was relaxed in ωB97X-D3(BJ), in PySCF.", "cross_section": "The binary-encounter-Bethe (BEB) model of Kim and Rudd (Phys. Rev. A 50, 3954), a formula with no fitted constant, on the binding and kinetic energies of Hartree–Fock orbitals from PySCF 2.15.1. Those are in def2-TZVP. The level with the largest share (94%) of the orbital that ωB97X-D3(BJ)'s ion lacks is moved to ωB97M-V's vertical ionisation energy, as is any that lies above that, and the others keep Hartree–Fock's energies, which are often too deep. The rates depend strongly on those levels, so they're rougher than the peak. It's the total over all the ions that a collision gives, but leaves out excitation followed by autoionisation. Orbitals of like energies are listed together. Atoms beyond Ne have that basis uncontracted, and SBKJC core potentials, after Huo and Kim (Chem. Phys. Lett. 319, 576). Ionisation from those cores is left out.", "on_G₀W₀'s_levels": "The same sum, on ωB97X-D3(BJ)'s orbitals in that basis, with their binding energies from PySCF's G₀W₀ (density-fitted, by analytic continuation), and with no level moved. Each estimates a band of the photoelectron spectrum, without spin–orbit coupling, though beyond about 20 eV a real band often breaks up into satellites. Levels that DFT puts deeper than 40 eV only keep DFT's energies, and are marked so. A level's make-up is Löwdin's, in the free atoms' orbitals.", "dipole_and_polarisability": "ωB97M-V without its VV10 term, in PySCF, with all electrons in x2c-TZVPPall and diffuse functions. The polarisability is the electronic part alone, from the dipole in small static fields."}, "checks_against_measurements": ["On 13 measured peak cross sections of main-group molecules (etchants, CO2 and halides of Si, Ga, Ge and Sn), BEB on Hartree–Fock's levels is off by a mean of 1.54 Å² (20.6%), and it misses the limits that were set beforehand (20% in values, 50% in their differences, and 85% of those with the right sign). Its mean signed error is -9.8%, and its largest is 3.71 Å². Its differences between related molecules are 38% off, and 10 of the 11 that are clearly not zero have the right sign. On those 13, BEB on G₀W₀'s levels is off by 22.7%, and misses the limits too. On 7 more (alcohols, oxides of nitrogen and C2H2), which are too few to judge, the two are off by 12.5% and 20.6%, or 16.1% and 19.5% with a rough value for SiMe4.", "The rates, and the cross sections away from the peak, aren't checked.", "On 240 measured photoelectron bands up to 20 eV, of 50 small closed-shell molecules with no metal (matched in order), G₀W₀ is off by a mean of 0.24 eV (1.6%) and at most 1.0 eV, which passes the limit of 3% that was set beforehand. On 58 measured first bands of closed shells, many with heavy atoms, G₀W₀ is off by a mean of 0.15 eV (1.3%) and at most 0.5 eV, which passes the limit of 3% that was set beforehand. Radicals' aren't checked.", "On 16 measured polarisabilities (of hydrides, halides, three metallocenes and OsO4), ωB97M-V is off by a mean of 0.31 Å³ (3.6%), which passes the limit of 6% that was set beforehand, as do its trends. It had no case like this one, so this counts as unchecked."], "vertical_ionisation_energy_eV": {"ωB97M-V": 10.45, "PBE0-D3(BJ)": 10.2, "r²SCAN-D4": 9.98, "B2GP-PLYP-D3(BJ)": 10.39, "CCSD(T)": 10.55}, "Hartree–Fock_orbitals_[binding_eV,kinetic_eV,electrons]": [[11.2, 20.9, 2, "moved to the ionisation energy"], [12.8, 24.5, 4], [13.2, 23.5, 6], [13.7, 21.8, 6], [13.9, 22.4, 2], [14.7, 22.6, 2], [15.1, 18.7, 2], [15.8, 21.5, 4], [16.6, 17.4, 2], [19.5, 15.5, 2], [30.1, 14.5, 8], [31.4, 12.4, 2]], "BEB_cross_section_Å²": {"12 eV": 0.235, "15 eV": 1.85, "20 eV": 6.83, "30 eV": 13.5, "50 eV": 18.8, "70 eV": 19.7, "100 eV": 18.8, "200 eV": 14.5, "500 eV": 8.26, "1000 eV": 4.94}, "its_peak": {"eV": 70, "Å²": 19.7}, "BEB_rate_coefficient_for_Maxwellian_electrons_m³_per_s": {"kT = 2 eV": {"value": 2.7e-16, "with_the_methods'_highest_and_lowest_ionisation_energies": [2.6e-16, 3.1e-16]}, "kT = 3 eV": {"value": 2.9e-15, "with_the_methods'_highest_and_lowest_ionisation_energies": [2.8e-15, 3.1e-15]}, "kT = 5 eV": {"value": 2.3e-14, "with_the_methods'_highest_and_lowest_ionisation_energies": [2.3e-14, 2.4e-14]}, "kT = 10 eV": {"value": 1.3e-13, "with_the_methods'_highest_and_lowest_ionisation_energies": [1.3e-13, 1.3e-13]}}, "on_G₀W₀'s_levels": {"G₀W₀_levels_[binding_eV,kinetic_eV,electrons,make-up]": [[10.7, 21.6, 2, "63% Cl 3p"], [12.1, 24.8, 4, "100% Cl 3p"], [12.5, 23.7, 6, "98% Cl 3p"], [13.0, 22.0, 8, "94% Cl 3p"], [13.9, 22.7, 2, "91% Cl 3p"], [14.2, 18.5, 2, "71% Cl 3p"], [14.9, 21.4, 4, "78% Cl 3p"], [15.7, 17.0, 2, "63% Cl 3p"], [18.0, 15.4, 2, "45% Cl 3p, 27% Si 3s"], [25.5, 14.6, 8, "85% Cl 3s"], [26.6, 12.2, 2, "74% Cl 3s"]], "BEB_cross_section_Å²": {"12 eV": 0.178, "15 eV": 2.68, "20 eV": 8.37, "30 eV": 15.7, "50 eV": 21.2, "70 eV": 22.0, "100 eV": 20.9, "200 eV": 15.9, "500 eV": 8.97, "1000 eV": 5.35}, "its_peak": {"eV": 67, "Å²": 22.0}, "BEB_rate_coefficient_for_Maxwellian_electrons_m³_per_s": {"kT = 2 eV": 3.5e-16, "kT = 3 eV": 3.7e-15, "kT = 5 eV": 2.8e-14, "kT = 10 eV": 1.5e-13}, "agreement": "Its first level, at 10.73 eV, is 3% above ωB97M-V's vertical ionisation energy. Its peak is 12% above that on Hartree–Fock's levels, and its rate at kT = 3 eV is 27% above theirs."}, "in_ωB97M-V": {"dipole_moment_D": 0.22, "mean_polarisability_Å³": 17.8}, "atoms_in_ωB97X-D3(BJ)_Å": "Al 0.000 0.000 0.000; Cl 1.147 3.118 -1.526; Si 1.545 1.117 -1.474; Cl 1.440 0.395 -3.376; Cl 3.456 0.867 -0.801; Cl -1.151 -1.591 -0.671; Cl -0.161 0.648 1.965", "run_times": ["ωB97X-D3(BJ) relaxations of a neutral species, with its vibrations, and its single points in four functionals and with spin–orbit coupling, and its ions at that structure, its Hartree–Fock orbitals and its dipole in small fields, in PySCF (7 atoms): 575 s on 8 vCPUs (AMD EPYC).", "ωB97X-D3(BJ) single points of a neutral and its cation, with the neutral's Hartree–Fock orbitals and G0W0 levels, in PySCF (7 atoms): 199 s on 4 vCPUs (Intel Xeon)."]}